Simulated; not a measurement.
{"formula": "In8Ga2Sn", "space_group": "C2/m", "property": "plasma frequency and Fermi velocity", "method": {"name": "r²SCAN", "program": "The DFT code and BoltzTraP2 26.3.1", "known_error": "In our tests on 28 metals, its plasma frequencies missed the measured ones by 13% in the median and were mostly too high, most of all in the magnets Fe and FeSn, at 1.7 and 2.6 times the measured."}, "notes": ["BoltzTraP2 interpolated the bands from 12664 irreducible k-points. The sums over the Fermi surface are at 300 K, without spin–orbit coupling. The plasma frequency is Drude's, unscreened. All electrons are taken to have one mean free path λ, which isn't calculated. Correlations that make electrons heavier are left out.", "The remaining notes are on the crystal's structure and ground state.", "r²SCAN puts grey tin, the reference for Sn, about 0.1 eV per atom too far below white tin, the metal (against the real difference in Mehl et al., arXiv:2010.07168). So a metal's formation energy can be about 0.1 eV too high for each Sn atom, as our fit to measured intermetallics also finds, with a wide scatter. That changes its energy above the hull only where elemental Sn is a competing phase."], "values": {"plasma_frequency_eV": 7.38, "rms_fermi_velocity_1e5_m_per_s": 10.8, "resistivity_times_mean_free_path_1e-16_ohm_m2": 10.3, "lowest_plasma_frequency_eV": 7.15, "highest_plasma_frequency_eV": 7.73, "resistivity_times_mean_free_path_along_best_axis_1e-16_ohm_m2": 9.72, "resistivity_times_mean_free_path_along_worst_axis_1e-16_ohm_m2": 10.9}, "structure": {"cell": {"a": 16.238, "b": 6.311, "c": 5.678, "beta": 106.45}, "sites": [["In", "4i", 0.2012, 0, 0.0214], ["In", "4i", 0.4029, 0, 1.0005], ["In", "8j", 0.0953, 0.2492, 0.5124], ["Ga", "4i", 0.2546, 0, 0.5503], ["Sn", "2a", 0, 0, 0]], "relaxed_in": "r²SCAN", "starting_structure": "a calculated one from the Alexandria database"}, "ground_state": {"method": "r²SCAN", "program": "dft", "energy_above_hull_meV_per_atom": 83, "magnetic_order": "none"}, "notes_on_the_results": {"notes": ["The plasma frequency is 7.73 eV at 2° from c, 7.26 at 2° from the normal to the bc plane and 7.15 along b, with a root mean square of 7.38. On their own k-mesh, these sums have 0.45 states per eV and atom at the Fermi level.", "The resistivity times λ is 9.72 × 10⁻¹⁶ Ω m² at 6° from c, 10.5 at 6° from the normal to the bc plane and 10.9 along b, with a harmonic mean of 10.3."]}, "run_times": {"this_property": ["r²SCAN single point with band energies, 19 runs (11 atoms, 189 k-points): from 12 s (bands at 78 k-points) to 79 s (bands at 1,809 k-points) on 16 vCPUs (AMD EPYC), summing to 13 min.", "BoltzTraP2, band interpolation and Boltzmann transport, 4 runs (11 atoms, 9 bands): from 9 s (78 irreducible k-points) to 23 s (1,602 irreducible k-points) on 4 vCPUs (AMD EPYC), summing to 60 s.", "BoltzTraP2, band interpolation and Boltzmann transport, 2 runs (11 atoms, 9 bands): 50 s (4,666 irreducible k-points) and 8.1 min (12,664 irreducible k-points) on 32 vCPUs.", "Together these used 8.4 vCPU-hours."]}}